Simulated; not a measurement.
{"material": "amorphous Si₅₀B₂₅Na₂₅ oxide", "nominal_atomic_percent": {"B": 10.0, "Na": 10.0, "O": 60.0, "Si": 20.0}, "how_its_cells_were_made": "The learned potential PET-MAD-S 1.6 cooled 6 melts of about 100 atoms (starting temperature 3900 to 4400 K) at 110 to 120 K/ps, with its pressure corrected to DFT's, to 45% of their starting temperature, and then to 300 K in a few ps. VASP, in r²SCAN+rVV10 without spin, then relaxed each glass's atoms and volume at 0 K. Springs kept the hot anions from pairing. So fast a quench leaves more disorder than a real glass has, and the composition may really crystallise or unmix.", "cell": "Number 1 of 6. One cell's values scatter about the glass's.", "atoms_in_the_cell": {"B": 10, "Na": 10, "O": 60, "Si": 20}, "structure": {"method": "A learned potential's quench, last relaxed in r²SCAN+rVV10 by our DFT code.", "cubic_cell_side_angstrom": 11.065, "positions_angstrom": {"B": [[9.02, 7.12, 1.87], [3.29, 6.03, 9.1], [1.83, 2.11, 9.14], [8.59, 7.46, 6.23], [3.16, 7.2, 4.71], [3.23, 2.87, 4.33], [8.91, 2.56, 6.17], [5.46, 9.78, 4.38], [2.95, 4.65, 4.74], [10.38, 9.13, 7.01]], "Na": [[4.98, 8.13, 2.23], [2.21, 10.06, 0.71], [6.3, 6.48, 4.9], [6.27, 2.93, 4.17], [0.32, 9.07, 3.31], [3.9, 0.29, 7.23], [3.27, 3.29, 7.47], [5.59, 8.58, 9.8], [0.27, 0.04, 9.41], [0.06, 0.88, 2.3]], "O": [[4.11, 5.31, 9.92], [6.78, 2.3, 8.78], [3.76, 0.89, 0.5], [5.58, 9.68, 5.72], [2.4, 3.47, 5.3], [7.71, 0.83, 3.76], [0.96, 7.48, 8.15], [3.37, 7.38, 9.19], [10.05, 10.67, 3.81], [10.97, 5.11, 8.8], [2.88, 2.73, 9.87], [4.7, 9.51, 0.56], [2.44, 5.38, 8.2], [1.79, 9.49, 9.76], [2.85, 9.1, 7.33], [8.65, 6.08, 6.03], [2.49, 10.81, 5.43], [2.13, 8.18, 4.94], [6.54, 9.55, 3.52], [8.72, 9.04, 10.45], [7.78, 2.04, 0.23], [9.43, 3.71, 10.32], [6.78, 4.99, 3.28], [6.4, 0.23, 7.27], [9.53, 3.65, 6.74], [5.01, 2.38, 6.65], [8.12, 10.33, 1.53], [7.66, 7.04, 1.74], [3.83, 4.04, 3.8], [0.25, 5.59, 6.36], [4.35, 7.41, 4.24], [9.62, 1.65, 5.46], [2.87, 5.36, 1.22], [9.73, 8.27, 1.67], [4.6, 3.47, 0.61], [2.15, 2.79, 1.31], [9.5, 3.39, 1.91], [0.43, 9.65, 6.42], [0.75, 4.49, 2.7], [4.35, 10.24, 3.74], [2.07, 1.26, 8.2], [5.4, 6.01, 1.13], [8.35, 10.45, 5.9], [0.54, 2.55, 9.49], [8.49, 0.36, 9.38], [1.92, 10.73, 2.81], [7.31, 9.27, 8.23], [5.9, 0.53, 1.91], [7.49, 4.62, 0.7], [7.55, 2.46, 6.25], [9.8, 8.04, 6.44], [0.66, 4.63, 0.11], [9.95, 9.7, 8.18], [6.04, 0.31, 10.35], [7.41, 8.09, 6.12], [10.66, 10.53, 0.59], [9.76, 6.02, 2.23], [9.88, 4.5, 4.36], [2.69, 5.9, 5.08], [3.43, 1.63, 3.91]], "Si": [[1.62, 4.33, 1.35], [4.28, 5.06, 0.46], [7.01, 9.8, 6.61], [7.27, 1.29, 9.94], [2.19, 8.46, 8.7], [5.12, 11.02, 0.59], [0.89, 5.91, 7.82], [10.18, 4.6, 2.8], [6.38, 1.85, 7.23], [2.98, 0.04, 3.9], [6.85, 5.59, 1.84], [9.87, 4.99, 5.9], [1.96, 9.4, 6.01], [10.95, 3.97, 9.92], [7.12, 10.84, 2.66], [9.0, 0.31, 4.72], [3.39, 2.42, 0.3], [8.58, 9.83, 9.05], [8.54, 3.43, 0.56], [9.39, 9.63, 0.79]]}}, "density": {"method": "The volume that VASP's r²SCAN+rVV10 gave after the learned potential's quench.", "known_error": "It was 4% from the measured density (root mean square) in 45 oxide glasses and dense films.", "g_per_cm3": 2.28}, "thermal_conductivity": {"method": "Calculated by the harmonic theory of Allen and Feldman, in r²SCAN+rVV10 without spin, by our plane-wave PAW DFT code. That relaxed the cell's atoms again at its volume, to 0.003 eV/Å, and found its force constants by perturbation theory, at 500 eV and Γ. They were interpolated to 4×4×4 wavevectors, with the long-ranged forces of the Born charges. A mode's diffusivity sums its couplings to the others by the heat flux, and we gave that sum's delta function a Gaussian's standard deviation of 1.4 meV, which is four spacings of the lower half of the modes. The modes have Bose–Einstein statistics, and the structure is frozen at every temperature. Anharmonicity, the long free paths of sound waves, any electrons' heat and a film's interfaces are left out.", "known_error": "It usually reads low, and it failed its check on films. For about 55 bulk oxide glasses at room temperature, it gave a median 0.8 of the measured value, and 0.65 to 1.1 for eight in ten. About a quarter of those were measured as diffusivities, which we multiplied by our own heat capacities. For 19 oxide and nitride films the median was 0.8 too, but that range was 0.5 to 1.6, and it predicted the changes between one laboratory's films no better than assuming none. In–Zn and In–Ga–Zn oxides read 0.45 to 0.75, and no oxide of Hf or Zr could be checked. Other temperatures are nearly unchecked, and the cold values can be much lower still, as Si₃N₄'s was at 100 K.", "at_300_k_w_per_m_k": 0.751, "along_x_y_and_z_at_300_k_w_per_m_k": [0.745, 0.775, 0.734], "by_temperature_w_per_m_k": {"100 K": 0.404, "150 K": 0.54, "200 K": 0.634, "250 K": 0.701, "300 K": 0.751, "400 K": 0.821, "500 K": 0.865, "600 K": 0.895}}, "dielectric_response": {"method": "Perturbation theory in r²SCAN+rVV10 by our DFT code, on a shifted 2×2×2 mesh, with the ions' part from the harmonic modes at Γ. One soft mode can dominate that part in a cell.", "known_error": "These weren't themselves checked against measurements. In 356 oxide cells both constants were a median 2% above those of a method in VASP, whose static constant erred by about 25% against measured oxides. That one was 1.6 to 1.8 times too high for five of nine films with much La or Zr, and only 0.4 to 0.6 of the four highest measured constants, those of Nb₂O₅, SrTa₂O₆, LaLuO₃ and a bismuth borate.", "electronic_dielectric_constant": 2.22, "static_dielectric_constant": 5.32, "mean_born_charges_e": {"B": 2.13, "Na": 1.08, "O": -1.58, "Si": 3.13}}, "run_times": ["r²SCAN+rVV10 relaxation, perturbation theory with a field and Allen–Feldman sums in our DFT code (100 atoms): 428 s on 16 vCPUs (AMD EPYC)."]}